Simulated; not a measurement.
{"formula": "Sc2Fe3Al", "space_group": "P6_3/mmc", "property": "surface energy and work function", "of": {"face": "(0 0 0 1)", "terminations": ["Al, with Sc at 0.53 Å beneath it as cut", "Sc, with 3 Fe at 1.51 Å beneath it as cut"]}, "method": {"name": "r²SCAN on a slab", "program": "dft", "known_error": "In our r²SCAN tests on four faces of Fe and Ni, work functions were 0.25 to 1.0 eV too low, and Fe's mean surface energy matched measurement; other magnets' are untested."}, "notes": ["The slab was started in the crystal's magnetic order, and no other was tried at the face.", "The surface stress is rough: in our test on one face of a metal, it went from 0.8 to 1.9 N/m with the mesh and the thickness.", "The moments are sizes, for each element's outermost atoms, however deep those lie. Each is within a sphere whose radius is about 0.4 of its atom's shortest bond, so a change in that bond at the face changes the value by that alone.", "The cut breaks 26.7 Sc–Fe (2.93 Å), 13.4 Fe–Al (2.55 Å), 13.4 Sc–Al (2.99 Å) and 13.4 Sc–Sc (3.12 Å) bonds per nm², for the two new faces together.", "The slab's two sides differ, so its energy and stress are their means, and any pair of numbers is in the order of the terminations.", "The slab is bare and stoichiometric. A learned potential (PET-OMat) chose its cut and starting positions, from which r²SCAN relaxed it, with its middle held. A reconstruction may have been missed, and no other thickness was tried.", "The remaining notes are on the crystal's structure and ground state.", "r²SCAN puts the magnetic metals Cr, Fe and Co too low in energy beside many of their compounds, so one that has been made can seem unstable, most of all where that element is among its competing phases.", "r²SCAN can give a metal moments that are too large, or that the real one lacks, and can choose the wrong order."], "structure": {"cell": {"a": 5.09, "c": 8.172}, "sites": [["Sc", "4f", "1/3", "2/3", 0.0647], ["Fe", "6h", 0.8267, 0.6534, 0.25], ["Al", "2a", 0, 0, 0]], "relaxed_in": "r²SCAN", "starting_structure": "a calculated one from the Alexandria database", "slab": {"atoms": 24, "thickness_A": 16.3, "surface_cell": {"a": 5.09, "b": 5.09, "gamma": 120.0}}}, "values": {"mean_surface_energy_J_per_m2": 1.99, "work_function_eV": [3.89, 2.72], "mean_tensile_surface_stress_averaged_over_directions_N_per_m": 2.6, "outer_atoms_move_out_from_slab_middle_A": [{"Al": -0.09}, {"Sc": -0.1}], "moment_within_spheres_of_topmost_atoms_μB": [{"Fe": 2.46}, {"Fe": 2.66}], "their_moment_within_spheres_in_the_crystal_μB": [{"Fe": 2.42}, {"Fe": 2.42}]}, "ground_state": {"method": "r²SCAN", "program": "dft", "energy_above_hull_meV_per_atom": 10, "magnetic_order": "antiferromagnetic"}, "notes_on_the_results": {"notes": ["Another cut of this face gives 1.99 J/m²."]}, "run_times": {"this_property": ["The learned potential PET-OMat, first guess at the structure, which DFT may not use (12 atoms): 11 s on 4 vCPUs (Intel Xeon).", "The learned potential PET-OMat, screening and relaxations of candidate slabs, 3 runs (at most 96 atoms): from 54 s (1 face) to 4.6 min (12 faces) on 16 vCPUs, summing to 7.1 min.", "r²SCAN relaxation in a fixed cell, 4 runs (spin-polarised, cell with vacuum): from 1.9 min (36 atoms, 40 k-points, 5 steps) to 5.2 min (48 atoms, 40 k-points, 6 steps) on 16 vCPUs, summing to 16 min.", "r²SCAN relaxation in a fixed cell (24 atoms, 64 k-points, spin-polarised, cell with vacuum, 5 steps): 2.8 min on 4 vCPUs (Intel Xeon Platinum 8488C).", "r²SCAN single point, 3 runs (spin-polarised): from 1.7 min (36 atoms, 77 k-points, cell with vacuum) to 3.1 min (36 atoms, 66 k-points, cell with vacuum) on 16 vCPUs (AMD EPYC), summing to 6.6 min.", "r²SCAN single point, 4 runs (spin-polarised): from 77 s (12 atoms, 968 k-points) to 13 min (24 atoms, 616 k-points) on 4 vCPUs, summing to 23 min.", "r²SCAN single point, 3 runs (spin-polarised): from 9 s (48 atoms, 77 k-points, cell with vacuum) to 20 s (72 atoms, 36 k-points, cell with vacuum) on one H100 GPU, summing to 43 s.", "Together these used 9.6 vCPU-hours and 43 s of an H100.", "These runs were for 5 cuts of its faces together."]}}